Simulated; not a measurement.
{"formula": "Co2Ni3", "space_group": "R-3m", "property": "Bader charges", "method": {"name": "r²SCAN, with Bader's analysis of the density", "program": "our DFT code", "known_error": "In our tests on over 100 crystals, our DFT code's and VASP's mean charges of an element differed by 0.01 e in the median, and by about 0.3 e at most, in perchlorates, where our DFT code's match a calculation with all the electrons."}, "notes": ["A Bader charge is not an oxidation state: in a salt it's usually smaller, and in an alloy it also counts how the atoms share the space.", "Our own script averages the atoms' charges, and gives any maximum of the density on a bond between two like atoms of a non-metal or metalloid to those atoms.", "Electrons between the atoms, as in an electride, count as an atom's unless the density has a maximum there.", "The remaining notes are on the crystal's structure and ground state.", "r²SCAN puts the magnetic metals Cr, Fe and Co too low in energy beside many of their compounds, so one that has been made can seem unstable, most of all where that element is among its competing phases.", "r²SCAN can give a metal moments that are too large, or that the real one lacks, and can choose the wrong order."], "caution": "The crystal's structure or ground state is in some doubt; see the notes after the results.", "structure": {"cell": {"a": 2.454, "c": 30.449}, "sites": [["Co", "6c", 0, 0, 0.4002], ["Ni", "3a", 0, 0, 0], ["Ni", "6c", 0, 0, 0.2001]], "relaxed_in": "r²SCAN", "starting_structure": "a calculated one from the Alexandria database"}, "values": {"mean_charges_e": {"Co": 0.11, "Ni": -0.07}, "mean_basin_volumes_Å3": {"Co": 10.5, "Ni": 10.7}}, "ground_state": {"method": "r²SCAN", "program": "our DFT code", "energy_above_hull_meV_per_atom": 26, "magnetic_order": "ferromagnetic"}, "notes_on_the_results": {"notes": ["The remaining notes are on the crystal's structure and ground state.", "Another structure of this formula, one from Alexandria in space group I4/mmm, lies 18 meV per atom below the crystal."]}, "run_times": {"this_property": ["Our DFT code, r²SCAN single point with Bader charges (5 atoms, 1,600 k-points, spin-polarised): 48 s on 4 vCPUs (AMD EPYC)."]}}